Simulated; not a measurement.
{"formula": "CrSbF10", "space_group": "P2_1/c", "property": "Mössbauer parameters", "of": {"nucleus": "121Sb"}, "method": {"name": "r²SCAN+rVV10", "program": "dft", "known_error": "In our tests its isomer shifts missed 16 measured ones by 0.5 mm/s on average, and its quadrupole couplings missed 83 measured ones of various elements, three of them Sb's, by 10% in the median."}, "notes": ["The hyperfine field rests on the calculated magnetic order, leaves out its orbital and dipolar parts, and isn't given as a value. At Sb in Pd₂MnSb it was 15% too large (Phys. Rev. C 13, OSTI 7362589).", "The isomer shift is against InSb, from the density at the nucleus by a straight line that is fitted to the measured shifts of 16 sites. In our tests that line put InSb itself at +0.47 mm/s, and not at zero. How well it ranks similar crystals hasn't been tested.", "Spin–orbit coupling is left out, which can move the gradients at and beside Sb. In our tests it moved some heavy elements' by next to nothing, and Bi's in Bi₂Se₃ by over half.", "The gradients are those of the magnetic state, whose order, uneven filling of the orbitals or slight distortion can give a site a gradient or an asymmetry that the structure's symmetry forbids.", "The remaining notes are on the crystal's structure and ground state.", "In our tests on five chlorides and bromides, the gap in r²SCAN with a U was up to 1.5 eV too narrow. We have tested no fluoride, whose gap may be several eV too narrow.", "r²SCAN+U+rVV10 can choose the wrong magnetic order, or give one to a crystal that really has none."], "caution": "The crystal's structure or ground state is in some doubt; see the notes after the results.", "structure": {"cell": {"a": 5.354, "b": 9.859, "c": 11.879, "beta": 99.41}, "sites": [["Cr", "4e", 0.3306, 0.2451, 0.2106], ["Sb", "2a", 0, 0, 0], ["Sb", "2c", 0, 0, 0.5], ["F", "4e", 0.0388, 0.1968, 0.2308], ["F", "4e", 0.0856, 0.5788, 0.6445], ["F", "4e", 0.1296, 0.0856, 0.6482], ["F", "4e", 0.1825, 0.6571, 0.0459], ["F", "4e", 0.2098, 0.159, 0.0546], ["F", "4e", 0.2723, 0.0688, 0.4377], ["F", "4e", 0.2813, 0.5797, 0.453], ["F", "4e", 0.4143, 0.1741, 0.8362], ["F", "4e", 0.4576, 0.6848, 0.8617], ["F", "4e", 0.4919, 0.1012, 0.2504]], "relaxed_in": "r²SCAN+U+rVV10 (U = 1 eV on Cr)", "starting_structure": "a calculated one from the Materials Project"}, "values": {"sites": {"Sb1": {"isomer_shift_mm_per_s": 9.58, "quadrupole_coupling_mm_per_s": -9.58, "Vzz_1e21_V_per_m2": 21.9, "asymmetry": 0.11, "Vzz_axis": "towards a neighbouring F", "contact_hyperfine_field_T": null}, "Sb2": {"isomer_shift_mm_per_s": 9.58, "quadrupole_coupling_mm_per_s": -9.73, "Vzz_1e21_V_per_m2": 22.2, "asymmetry": 0.07, "Vzz_axis": "towards a neighbouring F", "contact_hyperfine_field_T": null}}, "mean_isomer_shift_mm_per_s": 9.58}, "ground_state": {"method": "r²SCAN+U+rVV10", "program": "dft", "energy_above_hull_meV_per_atom": 0, "magnetic_order": "ferromagnetic", "kind_of_order_is_decided_in_this_method": false}, "notes_on_the_results": {"notes": ["The parameters are for atoms at rest. Velocities are for the γ ray of 37.13 keV. They are calculated without the U, on the structure and in the magnetic order that r²SCAN+U+rVV10 gave. The coupling is eQVzz, for the ground level's tabulated quadrupole moment Q of −543 mb (Stone, IAEA, INDC(NDS)-0833, 2021). A site's number counts its element's sites in the structure's order.", "At Sb1 the calculation gives a contact hyperfine field of +0.7 T, counted as positive along the crystal's net spin moment.", "At Sb2 the calculation gives a contact hyperfine field of +0.4 T, counted as positive along the crystal's net spin moment.", "By Löwdin's projections, Sb1's valence shell holds 0.88 s and 1.46 p electrons, of which the p orbital along the axis of Vzz holds 0.49 electrons, and the two across it 0.48 each on average; Sb2's valence shell holds 0.88 s and 1.46 p electrons, of which the p orbital along the axis of Vzz holds 0.49 electrons, and the two across it 0.48 each on average. These counts move charge from anions to cations, so they compare only between sites with like neighbours, and to about 0.03 electron. In our tests an imbalance of under 0.2 electron followed the gradient poorly. In a few test crystals an s electron was worth about −19 mm/s of shift, and a p electron +1.", "The remaining notes are on the crystal's structure and ground state.", "The magnetic order is undecided, since the lowest states are too close to rank with confidence.", "The electrons with a U may settle in several states, and this is the lowest that a search found in this cell."]}, "run_times": {"this_property": ["r²SCAN+rVV10 single point, 3 runs (48 atoms, spin-polarised): from 46 s (16 k-points) to 2.0 min (72 k-points) on 16 vCPUs (AMD EPYC), summing to 4.3 min.", "r²SCAN+rVV10 single point with electric field gradients (48 atoms, 72 k-points, spin-polarised): 86 s on 16 vCPUs (AMD EPYC).", "Together these used 93 vCPU-minutes."]}}